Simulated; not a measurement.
{"formula": "Cs4Fe3F10", "space_group": "Cmce", "property": "refractive index and optical absorption", "method": {"name": "r²SCAN+U by independent particles, moved to HSE06's gap, without excitons, local fields, phonons or spin–orbit coupling", "program": "dft", "known_error": "We have no test on magnets, and in our tests on 54 other crystals with direct gaps over 1.2 eV, it missed the refractive index measured below the gap by 3% on average."}, "notes": ["In a magnet one shift for all transitions is crude, and those within an ion's own shell, which colour many such crystals, are missing.", "The onsets share the error of HSE06's gap. In our tests on 44 magnetic insulators of 3d metals, HSE06 missed the measured gap, mostly an edge of absorption, by 0.7 eV on average, and was usually too wide.", "The remaining notes are on the crystal's structure and ground state.", "In our tests on five chlorides and bromides, the gap in r²SCAN with a U was up to 1.5 eV too narrow. We have tested no fluoride, whose gap may be several eV too narrow.", "r²SCAN+U can choose the wrong magnetic order, or give one to a crystal that really has none."], "caution": "Some of these results are doubtful; see the notes after them.", "structure": {"cell": {"a": 6.27, "b": 14.471, "c": 14.219}, "sites": [["Cs", "8f", 0, 0.0385, 0.3613], ["Cs", "8f", 0, 0.2446, 0.1053], ["Fe", "4a", 0, 0, 0], ["Fe", "8f", 0, 0.1252, 0.8468], ["F", "8e", 0.25, 0.3787, 0.25], ["F", "8f", 0, 0.019, 0.1486], ["F", "8f", 0, 0.2423, 0.366], ["F", "16g", 0.2167, 0.101, 0.9657]], "relaxed_in": "r²SCAN+U (U = 2.5 eV on Fe)", "starting_structure": "a measured one from the Crystallography Open Database"}, "values": {"refractive_index_at_long_wavelengths": 1.54, "electronic_permittivity": 2.37, "refractive_index_at_589_nm": 1.55, "birefringence_at_long_wavelengths": 0.002, "birefringence_at_589_nm": 0.003, "abbe_number": 63, "onset_of_direct_absorption_at_1_per_μm_eV": 3.78, "onset_above_band_gap_eV": 0.0, "onset_of_direct_absorption_at_10_per_μm_eV": 8.03, "direct_absorption_at_589_nm_per_μm": 0, "efficiency_of_an_ideal_solar_cell_0.5_μm_thick_by_direct_absorption_percent": 0.2}, "ground_state": {"method": "r²SCAN+U", "program": "dft", "energy_above_hull_meV_per_atom": 8, "magnetic_order": "antiferromagnetic"}, "notes_on_the_results": {"notes": ["Every transition is moved up by 0.65 eV, which makes the least direct gap 3.78 eV, as in HSE06. That is also its band gap.", "The transition across r²SCAN+U's least direct gap, at Γ, is weak: its Kane energy 2|p|²/m is 0.03 eV, as a mean over polarisations (0.00 along a, 0.03 along b and 0.07 along c). That is summed over the 2 transitions within about 0.03 eV of the lowest. No transition at that point up to 3.0 eV higher has a mean Kane energy of 1 eV.", "Some polarisation reaches 1 per μm at 3.78 eV, but from 4.58 to 6.17 eV none does, and only at 6.23 eV do they all. By axis, it is first reached at 6.23 eV along a, 3.78 eV along b and 3.78 eV along c. In between, the strongest absorption falls back to 0.00 per μm, at 3.96 eV.", "Up to 11 eV, the mean ε₂, smoothed by 0.1 eV, has a peak of 1.9 at 10.1 eV.", "A weaker band lies below the main absorption, and the onset at 1 per μm may be either's."]}, "run_times": {"this_property": ["HSE06 single point with band energies (34 atoms, 12 k-points, bands at 4 k-points, spin-polarised): 88 s on 32 vCPUs (AMD EPYC).", "r²SCAN+U single point with independent-particle optics (34 atoms, 80 k-points, 40-point k-mesh for the optics, 310 bands, k·p interpolation between the k-points, spin-polarised): 3.0 min on 16 vCPUs (AMD EPYC).", "r²SCAN+U single point with independent-particle optics (34 atoms, 80 k-points, 1 k-point for the optics, 90 empty bands, spin-polarised): 2.7 min on 16 vCPUs (AMD EPYC).", "Together these used 2.3 vCPU-hours."]}}